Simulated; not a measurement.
{"formula": "UMo5O16", "space_group": "P2", "property": "effective masses", "method": {"name": "r²SCAN+U without spin–orbit coupling or phonons, as the bare bands' conductivity masses, averaged over each edge's carriers at 300 K", "program": "The DFT code and BoltzTraP2 26.3.1"}, "notes": ["A carrier's mass is the harmonic mean over directions.", "The distance to the next band is the least at one k-point, among the states within 0.1 eV of the edge.", "The moments are held in their order, which a real crystal may have lost at 300 K. Another order, even of nearly the same energy, can halve or double a heavy mass.", "Values are capped at 50 mₑ. A heavier mass is only rough, and the interpolation's noise can make it far too light.", "These masses can depend strongly on the U, and with the same U two codes differed by a quarter in one of our tests. Real carriers in such a crystal may hop as small polarons, which are left out.", "In reality an actinide's 5f bands are much changed by spin–orbit coupling and by correlation, which are left out, so the figures for any edge that is made of them are only a rough guide.", "The remaining notes are on the crystal's structure and ground state.", "The ground state's moments on uranium are the spins alone, without the orbital moments that spin–orbit coupling brings. The real moments on uranium, and their order, may be quite different, or they may vanish.", "The gap in r²SCAN+U may be too narrow, but a U on Mo or W can also open a gap in a crystal that is really a metal.", "r²SCAN+U can choose the wrong magnetic order, or give one to a crystal that really has none."], "caution": "Some of these results are doubtful; see the notes after them.", "values": {"electron_mass_mₑ": "over 50", "electron_masses_by_direction_mₑ": {"along b": 26, "at 18° from [10−1]": "over 50", "along [101]": "over 50"}, "electron_density_of_states_mass_mₑ": 15, "effective_density_of_conduction_states_at_300_K_per_cm3": 1.5e+21, "distance_to_the_next_conduction_band_of_its_spin_eV": 0.28, "hole_mass_mₑ": 7.4, "hole_masses_by_direction_mₑ": {"at 6° from a": 3.0, "at 6° from the normal to the ab plane": 14, "along b": "over 50"}, "hole_density_of_states_mass_mₑ": 8.8, "effective_density_of_valence_states_at_300_K_per_cm3": 6.6e+20, "distance_to_the_next_valence_band_of_its_spin_eV": 0.1}, "structure": {"cell": {"a": 7.201, "b": 4.122, "c": 9.889, "beta": 91.48}, "sites": [["U", "1a", 0, 0.002, 0], ["Mo", "1c", 0.5, 0.1079, 0], ["Mo", "2e", 0.2541, 0.1007, 0.3224], ["Mo", "2e", 0.2431, 0.9016, 0.6857], ["O", "1a", 0, 0.5019, 0], ["O", "1c", 0.5, 0.52, 0], ["O", "2e", 0.0062, 1.0015, 0.2472], ["O", "2e", 0.1905, 1.0106, 0.4948], ["O", "2e", 0.2525, 0.5141, 0.3173], ["O", "2e", 0.2407, 0.4908, 0.6813], ["O", "2e", 0.2876, 0.0204, 0.1213], ["O", "2e", 0.2873, -0.0001, 0.8774], ["O", "2e", 0.501, 0.0124, 0.3463]], "relaxed_in": "r²SCAN+U (U = 1 eV on uranium and 2.7 eV on Mo)", "starting_structure": "a measured one from the Crystallography Open Database"}, "ground_state": {"method": "r²SCAN+U", "program": "dft", "energy_above_hull_meV_per_atom": 0, "magnetic_order": "antiferromagnetic"}, "notes_on_the_results": {"notes": ["Electrons: 26.0 mₑ along b, 120 at 18° from [10−1] and 530 along [101], with a harmonic mean of 62. Their density-of-states mass, with all bands and valleys, is 15.3 mₑ. At the edge's own wavevector, the next band of its spin lies 0.30 eV higher. Among the states within 0.1 eV of the edge, that vertical distance falls to about 0.28 eV.", "Holes: 3.02 mₑ at 6° from a, 13.5 at 6° from the normal to the ab plane and 630 along b, with a harmonic mean of 7.37. Their density-of-states mass, with all bands and valleys, is 8.83 mₑ. At the edge's own wavevector, the next band of its spin lies 0.16 eV lower. Among the states within 0.1 eV of the edge, that vertical distance falls to about 0.10 eV.", "The magnetic cell is twice as large as the crystal's primitive cell. That folds the bands, so the next band can be the same one, brought from another wavevector."], "on_the_method": {"known_error": "We have no test on magnets or on bands as narrow as its electrons' and holes', whose masses depend strongly on the functional and the U, and whose real carriers often hop as small polarons."}}, "run_times": {"this_property": ["r²SCAN+U single point with band energies, 8 runs (44 atoms, 75 k-points, spin-polarised): from 1.8 min (bands at 2 k-points) to 12 min (bands at 107 k-points) on 16 vCPUs (AMD EPYC), summing to 59 min.", "BoltzTraP2, band interpolation and Boltzmann transport (44 atoms, 14 bands, 262 irreducible k-points): 5 s on 4 vCPUs (Intel Xeon).", "Together these used 16 vCPU-hours."]}}